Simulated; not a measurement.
{"formula": "Rb2Pt(H2O2)(CN)4", "space_group": "C2/c", "property": "effective masses", "method": {"name": "r²SCAN without spin–orbit coupling or phonons, as the bare bands' conductivity masses, averaged over each edge's carriers at 300 K", "program": "The DFT code and BoltzTraP2 26.3.1", "known_error": "We have no test on the edges of a gap that may lie between d levels, whose masses depend strongly on the functional."}, "notes": ["A carrier's mass is the harmonic mean over directions.", "The distance to the next band is the least at one k-point, among the states within 0.1 eV of the edge.", "Spin–orbit coupling on its heavy atoms can change the masses markedly.", "Values are capped at 50 mₑ. A heavier mass is only rough, and the interpolation's noise can make it far too light.", "The remaining notes are on the crystal's structure and ground state.", "In our tests on compounds of Rh, Ir, Pd, Pt or Au with oxygen or a halogen, the gap in r²SCAN was typically 30 to 50% narrower than HSE06's, which may itself be too wide.", "With spin–orbit coupling a gap in r²SCAN is usually too narrow, so it needn't be nearer the real one than the gap without."], "values": {"electron_mass_mₑ": 0.59, "electron_masses_by_direction_mₑ": {"along c": 0.21, "along b": 11, "normal to the bc plane": 12}, "electron_density_of_states_mass_mₑ": 1.9, "effective_density_of_conduction_states_at_300_K_per_cm3": 6.8e+19, "conduction_bottom_at": "Γ", "distance_to_the_next_conduction_band_eV": 2.32, "hole_mass_mₑ": 0.57, "hole_masses_by_direction_mₑ": {"along c": 0.19, "normal to the bc plane": "over 50", "along b": "over 50"}, "hole_density_of_states_mass_mₑ": 4.2, "effective_density_of_valence_states_at_300_K_per_cm3": 2.2e+20, "valence_top_at": "Γ", "distance_to_the_next_valence_band_eV": 1.62}, "structure": {"cell": {"a": 13.629, "b": 11.602, "c": 6.606, "beta": 106.33}, "sites": [["Rb", "8f", 0.1714, 0.3552, 0.2102], ["Pt", "4a", 0, 0, 0], ["C", "8f", 0.0508, 0.1605, 0.5252], ["C", "8f", 0.1415, 0.0605, 0.0835], ["O", "8f", 0.0553, 0.4403, 0.7865], ["N", "8f", 0.0785, 0.2558, 0.5372], ["N", "8f", 0.2243, 0.0975, 0.1326], ["H", "8f", 0.0725, 0.38, 0.6963]], "relaxed_in": "r²SCAN", "starting_structure": "a calculated one from the Open Quantum Materials Database"}, "ground_state": {"method": "r²SCAN", "program": "dft", "energy_above_hull_meV_per_atom": 309, "magnetic_order": "none"}, "notes_on_the_results": {"notes": ["Holes, whose edge lies at Γ: 0.19 mₑ along c, 590 normal to the bc plane and 750 along b, with a harmonic mean of 0.57. Their density-of-states mass, with all bands and valleys, is 4.20 mₑ. At the edge's own wavevector, the next band lies 1.73 eV lower. Among the states within 0.1 eV of the edge, that vertical distance falls to about 1.62 eV."]}, "run_times": {"this_property": ["r²SCAN single point with band energies, 6 runs (30 atoms, 24 k-points): from 10 s (bands at 39 k-points) to 35 s (bands at 320 k-points) on 16 vCPUs, summing to 2.6 min.", "r²SCAN single point with band energies (30 atoms, 24 k-points, bands at 1 k-point): 11 s on 4 vCPUs (AMD EPYC).", "BoltzTraP2, band interpolation and Boltzmann transport (30 atoms, 2 bands, 666 irreducible k-points): 19 s on 4 vCPUs (AMD EPYC).", "Together these used 44 vCPU-minutes."]}}